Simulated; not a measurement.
{"formula": "Ni3Cu2Si2", "space_group": "R-3m", "property": "plasma frequency and Fermi velocity", "method": {"name": "r²SCAN", "program": "The DFT code and BoltzTraP2 26.3.1", "known_error": "In our tests on 28 metals, its plasma frequencies missed the measured ones by 13% in the median and were mostly too high, most of all in the magnets Fe and FeSn, at 1.7 and 2.6 times the measured."}, "notes": ["BoltzTraP2 interpolated the bands from 663 irreducible k-points. The sums over the Fermi surface are at 300 K, without spin–orbit coupling. The plasma frequency is Drude's, unscreened. All electrons are taken to have one mean free path λ, which isn't calculated. Correlations that make electrons heavier are left out."], "values": {"plasma_frequency_eV": 5.62, "rms_fermi_velocity_1e5_m_per_s": 6.51, "resistivity_times_mean_free_path_1e-16_ohm_m2": 10.5, "lowest_plasma_frequency_eV": 4.2, "highest_plasma_frequency_eV": 6.21, "resistivity_times_mean_free_path_along_best_axis_1e-16_ohm_m2": 9.01, "resistivity_times_mean_free_path_along_worst_axis_1e-16_ohm_m2": 15.7}, "structure": {"cell": {"a": 3.864, "c": 18.502}, "sites": [["Ni", "3a", 0, 0, 0], ["Ni", "6c", 0, 0, 0.2708], ["Cu", "6c", 0, 0, 0.1338], ["Si", "6c", 0, 0, 0.4012]], "relaxed_in": "r²SCAN", "starting_structure": "a calculated one from the Alexandria database"}, "ground_state": {"method": "r²SCAN", "program": "dft", "energy_above_hull_meV_per_atom": 67, "magnetic_order": "none"}, "notes_on_the_results": {"notes": ["The plasma frequency is 6.21 eV in the ab plane and 4.20 along c, with a root mean square of 5.62. On their own k-mesh, these sums have 0.33 states per eV and atom at the Fermi level.", "The resistivity times λ is 9.01 × 10⁻¹⁶ Ω m² in the ab plane and 15.7 along c, with a harmonic mean of 10.5."]}, "run_times": {"this_property": ["r²SCAN single point with band energies, 4 runs (7 atoms, 500 k-points): from 6 s (bands at 98 k-points) to 13 s (bands at 320 k-points) on 4 vCPUs (AMD EPYC), summing to 39 s.", "r²SCAN single point with band energies (7 atoms, 500 k-points, bands at 663 k-points): 7 s on 16 vCPUs (AMD EPYC).", "BoltzTraP2, band interpolation and Boltzmann transport, 3 runs (7 atoms, 5 bands): from 8 s (98 irreducible k-points) to 10 s (663 irreducible k-points) on 4 vCPUs, summing to 26 s.", "Together these used 6.2 vCPU-minutes."]}}